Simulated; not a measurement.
{"material": "amorphous In₅₂Ga₂₃Sn₁₉Zn₆ oxide", "family": "amorphous oxide semiconductors", "design": {"base": "In", "second": "Sn", "second_percent": 19, "third": "Zn", "third_percent": 6, "fourth": "Ga", "fourth_percent": 23}, "nominal_atomic_percent": {"Ga": 8.97, "In": 20.27, "O": 61.01, "Sn": 7.41, "Zn": 2.34}, "method": "One cell of this glass, which learned potentials quenched from the melt and DFT then relaxed. One cell's values scatter about the glass's. Springs kept the hot anions from pairing. So fast a quench leaves more disorder than a real glass has, and the composition may really crystallise or unmix. VASP then calculated the cells in r²SCAN+rVV10 at one k-point, without spin. A cell counts as relaxed if no force is over 0.15 eV/Å. A learned potential proposes how the ions follow a strain or a field, and directions in which it slides are pinned. That can leave one cell's modulus a fifth too high. The moduli are Voigt's averages, an upper bound. Neighbours are counted within 1.32 times the cation's usual distance to its three nearest anions, and their means are over the cations. The mean bond length averages each kind of bond's median. The formation energy is from the elements' crystals and molecules, whose runs had their own cutoff and k-meshes, with no correction. The electrons' responses are plain r²SCAN's. ε∞ is from our DFT code, by perturbation theory on a 3×3×3 mesh, with the cells as VASP had relaxed them. The ions' part of κ is VASP's, with Born charges from a finite field at one k-point. The spectrum is VASP's, of independent electrons on a 3×3×3 mesh, with the empty bands raised by HSE06's shift. Tauc's line is fitted where α is 30,000 to 200,000 per cm, and no gap is given where it ends well below the cells' lowest transitions. The index is at 633 nm, from our DFT code's ε∞, with that spectrum's dispersion.", "check_against_measurements": {"summary": "Against measurements on dense films and bulk glasses of oxides and oxynitrides, this method's mean error, and its root-mean-square error in a change, were: density 1% low and 5% (45 cases); Young's modulus 18% low and 21% (29 cases); index 1% high and 3% (34 cases); dielectric constant κ 3% low and 37% (76 cases); Tauc gap 13% low and 23% (31 cases, and 1 with no value). Over amorphous materials of all sorts, they were 1% high and 2% for 50 bond lengths, and 1% high and 13% for 53 coordination numbers. No formation energy or thermal conductivity was compared. Those cases had ε∞ from VASP's finite field at one k-point, so the index and κ with our DFT code's ε∞ haven't been compared with measurements.", "properties": {"density": {"bar": "met", "least_change_taken_as_resolved": "12%"}, "Young's modulus": {"bar": "missed, with an error in a change of 21% (23% among films), against a bar of 11% and 64% for predicting no change", "least_change_taken_as_resolved": "26%"}, "refractive index": {"bar": "missed, with an error in a change of 4.1% among films, against a bar of 3.5% and 19% for predicting no change", "least_change_taken_as_resolved": "7%"}, "dielectric constant κ": {"bar": "missed, with an error in a change of 37% (45% among films), against a bar of 15% and 90% for predicting no change", "least_change_taken_as_resolved": "57%"}, "mean bond length": {"bar": "missed, with an error in a change of 2.7% among films, against a bar of 2% and 22% for predicting no change", "least_change_taken_as_resolved": "4%"}, "mean coordination number": {"bar": "missed, with an error in a change of 13% (15% among films), against a bar of 10% and 69% for predicting no change", "least_change_taken_as_resolved": "17%"}}}, "atoms_in_the_cell": {"Ga": 9, "In": 21, "O": 63, "Sn": 8, "Zn": 2}, "density_g_per_cm3": 6.56, "youngs_modulus_gpa": 109.725, "mean_coordination": 5.5, "mean_bond_length_angstrom": 2.086, "formation_energy_ev_per_atom": -1.832, "static_dielectric_constant": 16.847, "refractive_index": 2.135, "bulk_modulus_gpa": 113.665, "shear_modulus_gpa": 40.969, "electronic_dielectric_constant": 4.319, "hse06_gap_between_levels_at_gamma_ev": 2.27, "failures": [], "structure_from_the_learned_potential": {"cubic_cell_side_angstrom": 10.922, "positions_angstrom": {"Ga": [[2.848, 4.101, 9.533], [10.633, 8.867, 1.924], [7.267, 2.894, 1.824], [4.138, 3.282, 1.328], [0.931, 10.038, 9.906], [5.736, 8.288, 10.82], [4.917, 7.882, 4.594], [10.525, 8.035, 7.624], [1.439, 10.703, 6.779]], "In": [[6.122, 4.93, 10.048], [9.208, 4.555, 10.63], [9.178, 10.759, 7.167], [3.91, 2.101, 7.086], [6.263, 2.99, 4.678], [3.465, 8.579, 7.837], [9.105, 0.461, 3.074], [9.541, 0.979, 10.746], [6.63, 5.81, 2.376], [0.893, 3.193, 1.16], [0.317, 2.654, 5.059], [2.804, 4.538, 4.233], [9.225, 5.258, 6.148], [1.046, 6.657, 10.31], [1.639, 7.864, 4.511], [1.562, 0.789, 2.724], [6.919, 7.939, 7.468], [9.141, 8.235, 10.308], [6.346, 10.767, 9.214], [5.611, 0.252, 1.981], [3.44, 0.825, 10.07]], "O": [[7.328, 9.222, 10.534], [7.404, 3.938, 3.342], [8.406, 9.852, 5.137], [10.805, 0.828, 4.163], [7.96, 1.461, 6.144], [1.981, 4.86, 0.174], [7.727, 3.744, 9.415], [9.767, 6.306, 9.814], [2.275, 6.997, 8.467], [7.025, 0.686, 3.536], [10.887, 6.435, 6.845], [2.205, 10.216, 8.464], [3.635, 4.769, 7.913], [1.694, 2.901, 3.291], [2.753, 2.143, 0.872], [2.634, 6.317, 5.504], [1.081, 4.499, 8.704], [10.164, 4.353, 1.579], [8.203, 0.987, 8.854], [10.253, 4.494, 4.521], [8.987, 9.337, 2.604], [10.539, 7.565, 4.084], [0.119, 1.324, 6.827], [7.328, 4.443, 0.841], [2.437, 2.327, 8.853], [2.279, 10.358, 0.259], [10.865, 1.29, 1.526], [4.452, 3.835, 10.492], [10.782, 7.188, 1.23], [8.582, 6.496, 2.816], [3.493, 7.887, 3.398], [5.189, 8.67, 9.052], [4.676, 4.271, 5.226], [6.433, 6.073, 8.347], [2.536, 1.011, 5.868], [2.555, 9.224, 5.931], [5.486, 2.383, 2.192], [5.231, 9.67, 4.839], [5.382, 0.686, 10.886], [7.298, 4.294, 6.205], [6.425, 7.438, 3.673], [1.563, 5.847, 3.053], [5.198, 1.406, 5.431], [9.659, 3.509, 7.396], [8.183, 7.074, 5.92], [0.274, 8.395, 9.348], [10.921, 0.58, 9.244], [5.66, 3.163, 7.736], [6.866, 10.045, 7.269], [10.472, 2.918, 10.256], [10.853, 9.584, 6.668], [8.838, 8.596, 8.201], [3.522, 10.901, 2.845], [10.269, 9.83, 0.308], [2.724, 7.565, 0.533], [4.577, 0.539, 8.308], [1.798, 3.765, 6.051], [8.131, 1.38, 1.304], [1.271, 9.436, 2.761], [4.196, 4.802, 2.424], [5.101, 7.219, 6.36], [5.919, 6.577, 0.464], [5.049, 9.217, 1.343]], "Sn": [[10.47, 5.809, 2.904], [3.082, 9.114, 1.745], [0.341, 2.565, 8.416], [8.453, 8.047, 4.154], [1.816, 5.531, 7.128], [7.718, 2.784, 7.698], [5.399, 5.119, 6.904], [6.67, 10.894, 5.439]], "Zn": [[3.652, 10.758, 4.855], [2.949, 6.037, 1.627]]}}, "structure_relaxed_by_dft": {"cubic_cell_side_angstrom": 10.908, "positions_angstrom": {"Ga": [[2.848, 4.098, 9.528], [10.619, 8.859, 1.909], [7.266, 2.89, 1.833], [4.141, 3.275, 1.344], [0.929, 10.021, 9.87], [5.718, 8.277, 10.806], [4.897, 7.866, 4.583], [10.492, 8.017, 7.596], [1.428, 10.69, 6.741]], "In": [[6.114, 4.924, 10.038], [9.201, 4.543, 10.623], [9.168, 10.754, 7.169], [3.897, 2.089, 7.077], [6.243, 2.984, 4.665], [3.455, 8.568, 7.812], [9.1, 0.458, 3.078], [9.533, 0.974, 10.735], [6.615, 5.796, 2.384], [0.9, 3.187, 1.165], [0.318, 2.652, 5.056], [2.805, 4.535, 4.23], [9.206, 5.247, 6.139], [1.046, 6.645, 10.294], [1.632, 7.85, 4.496], [1.564, 0.785, 2.747], [6.899, 7.938, 7.455], [9.114, 8.227, 10.289], [6.332, 10.762, 9.206], [5.612, 0.248, 1.986], [3.44, 0.838, 10.075]], "O": [[7.312, 9.222, 10.523], [7.408, 3.939, 3.356], [8.397, 9.835, 5.13], [10.794, 0.814, 4.173], [7.957, 1.464, 6.129], [1.99, 4.853, 0.187], [7.725, 3.752, 9.394], [9.733, 6.299, 9.795], [2.285, 6.983, 8.463], [7.025, 0.683, 3.534], [10.878, 6.417, 6.821], [2.198, 10.203, 8.424], [3.637, 4.765, 7.908], [1.7, 2.895, 3.298], [2.751, 2.131, 0.886], [2.64, 6.315, 5.495], [1.07, 4.507, 8.701], [10.148, 4.331, 1.584], [8.183, 0.997, 8.846], [10.241, 4.484, 4.514], [8.964, 9.326, 2.589], [10.523, 7.553, 4.078], [0.115, 1.33, 6.81], [7.316, 4.437, 0.845], [2.421, 2.322, 8.848], [2.278, 10.335, 0.246], [10.858, 1.276, 1.532], [4.46, 3.81, 10.485], [10.781, 7.169, 1.222], [8.571, 6.487, 2.796], [3.48, 7.856, 3.371], [5.171, 8.663, 9.036], [4.666, 4.267, 5.219], [6.425, 6.074, 8.342], [2.519, 1.025, 5.829], [2.553, 9.21, 5.902], [5.481, 2.378, 2.234], [5.228, 9.655, 4.827], [5.386, 0.705, 10.885], [7.281, 4.302, 6.197], [6.422, 7.42, 3.682], [1.565, 5.819, 3.04], [5.187, 1.398, 5.431], [9.647, 3.503, 7.382], [8.19, 7.078, 5.923], [0.27, 8.371, 9.319], [10.878, 0.568, 9.198], [5.648, 3.153, 7.729], [6.837, 10.042, 7.257], [10.471, 2.906, 10.25], [10.827, 9.566, 6.634], [8.816, 8.612, 8.188], [3.524, 10.885, 2.839], [10.256, 9.818, 0.29], [2.724, 7.561, 0.519], [4.559, 0.543, 8.308], [1.802, 3.756, 6.059], [8.125, 1.375, 1.304], [1.271, 9.426, 2.762], [4.217, 4.808, 2.435], [5.087, 7.207, 6.355], [5.905, 6.566, 0.473], [5.045, 9.208, 1.35]], "Sn": [[10.457, 5.796, 2.895], [3.078, 9.106, 1.737], [0.339, 2.57, 8.401], [8.442, 8.035, 4.144], [1.82, 5.528, 7.12], [7.704, 2.781, 7.686], [5.393, 5.115, 6.897], [6.665, 10.88, 5.429]], "Zn": [[3.653, 10.749, 4.847], [2.968, 6.044, 1.629]]}}, "run_times": ["r²SCAN response to a field in our DFT code, 4 runs (100 to 103 atoms): 28 to 44 s each on one H100."]}